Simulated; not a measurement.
{"formula": "Pb2ZrTiO6", "space_group": "R3m", "property": "a dopant's or impurity's charge states, levels and formation energy", "of": {"defect": "interstitial Al"}, "series": ["Guests between the atoms in Pb2ZrTiO6 (R3m)", "Al between the atoms in different crystals"], "results": {"r²SCAN": {"method": {"name": "r²SCAN supercell at one k-point, searched from several starting structures in PBEsol, corrected for its size, and set against HSE06's band edges, with the energies of the states that are stable or nearly so from a larger supercell of 130 atoms", "program": "VASP 6.6.1 for the supercells and the alignment of the band edges, and our DFT code for the host's permittivities, gap in HSE06 and competing phases, with our own scripts for the search, the relaxations and the size correction", "known_error": "As it's run here, against 10 measured levels of interstitials (all in Si or Ge), this method was 0.08 eV off on average, or 7% of the gap (18% at worst), where guessing mid-gap is 27% off. Any that it didn't find in the gap (2) count as at its edge. That passed our mark. The tests of the method as it's run here weren't blind: the calculation, and our rules for which values count, were refined after results on those cases had been seen, though nothing was fitted to them. Formation energies were checked only for 8 interstitial 3d metals in Si, and were 0.43 eV (16%) from measured ones on average, and mostly too low.", "formation_energies": "They are VASP's, all lowered by 0.06 eV, which is our DFT code's difference from it on single points at a charge of +3, each with its own elements. That is because VASP's PAW files here are lighter."}, "values": {"host_band_gap_in_HSE06_eV": 3.88, "stable_charges": [3, 2, 1, 0], "further_charges_may_be_stable": true, "transition_levels": [{"charges": "+3/+2", "rests_on": "the carrier's orbital in the distorted cell without it, which avoids self-interaction", "above_valence_band_eV": 3.32, "below_conduction_band_eV": 0.56, "kind": "electron localised at the defect"}, {"charges": "+2/+1", "rests_on": "the carrier's orbital in the distorted cell without it, which avoids self-interaction", "above_valence_band_eV": 3.36, "below_conduction_band_eV": 0.52}, {"charges": "+1/0", "above_valence_band_eV": null, "below_conduction_band_eV": null}], "formation_energy_with_fermi_level_at_valence_band_top_eV": {"+3": -3.69, "+2": -0.37, "+1": 2.98, "0": null}, "formation_energy_with_fermi_level_in_mid_gap_eV": 2.13, "growth_for_these_energies": {"favours_the_defect": "most", "chemical_potentials_from_elements_at_0_K_eV": {"Al": -4.53}, "in_equilibrium_with": ["the phases into which the crystal would decompose, in its place", "elemental Pb", "solid PbO from the Materials Project", "solid Al₂O₃ from the Materials Project"]}, "unpaired_electrons": {"+3": 0, "+2": 1, "+1": 0}, "capture_of_a_carrier": {"charge_before": 2, "captures": "hole", "zero_phonon_line_eV": 3.32, "relaxation_energy_eV": 0.78, "mean_phonon_energy_meV": 83, "huang_rhys_factor": 9.5, "classical_barrier_to_nonradiative_capture_eV": 2.05, "emission_peak_if_radiative_eV": 2.53, "emission_width_at_300_K_eV": 0.62}}, "bader_charges": {"method": "Bader's partition of r²SCAN's density in our DFT code, on VASP's structures and spins, in units of e. They are usually much smaller than formal charges.", "by_the_cell's_charge": {"+3": {"guest": 2.53, "nearest_neighbours": [{"element": "O", "count": 4, "mean_charge": -1.46, "in_the_perfect_crystal": -1.3}]}, "+1": {"guest": 2.48, "nearest_neighbours": [{"element": "O", "count": 4, "mean_charge": -1.46, "in_the_perfect_crystal": -1.3}]}}}, "second_code": {"method": "Our DFT code repeated the stable states in r²SCAN as single points on VASP's structures and spins, with its own PAW files and its own energies of the elements. It then searched each for a lower electronic state, with the spin free and the atoms held. The structures, the band edges, any change in a larger supercell and any hydrogen-like estimate are taken from the first calculation, so those aren't checked. For a localised carrier only the closed shell at its structure was repeated, since its energy is taken from that.", "levels_above_valence_band": {"(+3/+2)": {"VASP_eV": 3.32, "dft_eV": 3.34, "difference_as_percent_of_the_gap": 0.5}, "(+2/+1)": {"VASP_eV": 3.36, "dft_eV": 3.41, "difference_as_percent_of_the_gap": 1.4}}, "formation_energy_from_the_elements_in_mid_gap": {"VASP_eV": -2.34, "dft_eV": -2.4, "difference_as_percent": -2.7}, "search_by_charge": {"+3": "It found no state more than 0.05 eV lower.", "+1": "It found no state more than 0.05 eV lower."}}}, "HSE06": {"method": {"name": "HSE06 supercell at one k-point, with the atoms relaxed from where r²SCAN left them after a search in PBEsol, and corrected for its size, with r²SCAN's changes of energy in a larger supercell of 130 atoms", "program": "Our DFT code, after the semilocal runs in VASP 6.6.1, with our own scripts for the search, the relaxations and the size correction", "known_error": "As it's run here, against 9 measured levels of interstitials (all in Si or Ge), this method was 0.13 eV off on average, or 12% of the gap (28% at worst), where guessing mid-gap is 26% off. Any that it didn't find in the gap (2) count as at its edge. That missed our pass mark, since it lacked over a fifth of the levels. It gave no value for 1 more. The tests of the method as it's run here weren't blind: the calculation, and our rules for which values count, were refined after results on those cases had been seen, though nothing was fitted to them."}, "values": {"host_band_gap_eV": 3.92, "stable_charges": [3, 2, 1, 0], "further_charges_may_be_stable": true, "transition_levels": [{"charges": "+3/+2", "above_valence_band_eV": 3.15, "below_conduction_band_eV": 0.77}, {"charges": "+2/+1", "above_valence_band_eV": 3.71, "below_conduction_band_eV": 0.21}, {"charges": "+1/0", "above_valence_band_eV": null, "below_conduction_band_eV": null}], "capture_of_a_carrier": {"charge_before": 2, "captures": "hole", "zero_phonon_line_eV": 3.15, "relaxation_energy_eV": 0.95, "mean_phonon_energy_meV": 81, "huang_rhys_factor": 11.7, "classical_barrier_to_nonradiative_capture_eV": 1.27, "emission_peak_if_radiative_eV": 2.2, "emission_width_at_300_K_eV": 0.68}}}, "DD-RSH-CAM": {"method": {"name": "DD-RSH-CAM supercell at one k-point, with the atoms relaxed from where r²SCAN left them after a search in PBEsol, and corrected for its size, with r²SCAN's changes of energy in a larger supercell of 130 atoms", "program": "Our DFT code, after the semilocal runs in VASP 6.6.1, with our own scripts for the search, the relaxations and the size correction", "known_error": "As it's run here, against 9 measured levels of interstitials (all in Si or Ge), this method was 0.23 eV off on average, or 20% of the gap (54% at worst), and mostly too high, where guessing mid-gap is 26% off. Any that it didn't find in the gap (2) count as at its edge. That missed our pass mark, since it lacked over a fifth of the levels. It gave no value for 1 more. The tests of the method as it's run here weren't blind: the calculation, and our rules for which values count, were refined after results on those cases had been seen, though nothing was fitted to them."}, "values": {"host_band_gap_eV": 4.42, "stable_charges": [3, 2, 1, 0], "further_charges_may_be_stable": true, "transition_levels": [{"charges": "+3/+2", "above_valence_band_eV": 3.17, "below_conduction_band_eV": 1.24}, {"charges": "+2/+1", "above_valence_band_eV": 4.39, "below_conduction_band_eV": 0.02}, {"charges": "+1/0", "above_valence_band_eV": null, "below_conduction_band_eV": null}], "capture_of_a_carrier": {"charge_before": 2, "captures": "hole", "zero_phonon_line_eV": 3.17, "relaxation_energy_eV": 1.2, "mean_phonon_energy_meV": 81, "huang_rhys_factor": 14.8, "classical_barrier_to_nonradiative_capture_eV": 0.81, "emission_peak_if_radiative_eV": 1.97, "emission_width_at_300_K_eV": 0.77}}}}, "agreement": "The functionals r²SCAN, HSE06 and DD-RSH-CAM agree that this defect can turn positive (a donor level), and that it is stable at a charge of +3, +2, +1 and 0. A level counts here however deep it is, and needn't dope the crystal. Further charges may be stable in each. Of the levels that can be compared, (+3/+2) differs most: r²SCAN, HSE06 and DD-RSH-CAM put it 86%, 80% and 72% of the way up their gaps, and differ by 14% of the gap. Levels that aren't settled in r²SCAN, HSE06 and DD-RSH-CAM are left out of this comparison, and may differ more. These results aren't independent: the hybrids start from r²SCAN's structures and spins, or from each other's, and try no other charge, and r²SCAN takes HSE06's band edges.", "formation_energy_from_the_elements_in_mid_gap": {"about": "The guest comes from its element at 0 K, and any atom that it replaces returns to its own, so no compound limits their chemical potentials. The Fermi level is in the middle of HSE06's gap, and each method has its own lowest charge there. The elements have r²SCAN's structures and magnetic orders in each method, but for weak moments and moves worth under 0.05 eV, and any change that r²SCAN found in a larger supercell is added in each. Unless it's noted otherwise, the r²SCAN and rev-vdW-DF2 values are VASP's, shifted by our DFT code's difference from it on single points in r²SCAN. The HSE06 value comes from the same code and supercells as its levels, with no dispersion forces. The rev-vdW-DF2 value comes from single points in VASP on r²SCAN's structures and spins, at each charge within 0.5 eV of the lowest in r²SCAN. HSE06's and rev-vdW-DF2's formation energies haven't been checked against measurements.", "r²SCAN": {"program": "VASP, shifted towards our DFT code", "charge": 3, "energy_eV": -2.4}, "HSE06": {"program": "our DFT code", "charge": 3, "energy_eV": -2.46, "by_charge_with_fermi_level_at_valence_band_top_eV": {"+3": -8.34, "+2": -5.2, "+1": -1.49}}, "rev-vdW-DF2": {"program": "VASP, shifted towards our DFT code", "charge": 3, "energy_eV": -1.89}, "agreement": {"on_the_sign": "they agree", "spread_eV": 0.57, "spread_as_percent_of_the_mean_size": 25}}, "explaining_quantities": {"about": "These are for the first supercell, and the charges that came out stable, except those whose energy is only an estimate. Each functional relaxes from the last one's structure, and stops once it's predicted to gain under 8 meV more (16 in r²SCAN, after its first step), so distances may be a few hundredths of an Å off its own minimum, or still the last one's. One k-point can split bonds that should be equal, by as much as 6% for a soft centre in a narrow gap, and so a splitting of that size doesn't show a real distortion. A guest's move off its site may be false too. Orbitals are Kohn–Sham ones at the supercell's one k-point, which misses the band edges, and count from that functional's own valence-band top with no correction for the cell's charge, so they aren't transition levels. The nearest atoms needn't all be bonded.", "host_band_edges_on_r²SCAN's_structure_with_the_mean_potentials_aligned": {"r²SCAN": {"valence_band_top_eV": 0.0, "conduction_band_bottom_eV": 2.99}, "HSE06": {"valence_band_top_eV": -0.43, "conduction_band_bottom_eV": 3.45}}, "host_static_permittivity_in_r²SCAN_principal_values": [30.0, 177.4, 177.4], "r²SCAN": {"moments_and_shares": "within VASP's atomic spheres", "by_charge": {"+3": {"nearest_atoms_Å": {"O": [1.82, 1.82, 1.83, 1.84]}, "largest_move_of_a_host_atom_Å": 0.8, "the_cell's_moment_μB": 0, "highest_filled_orbital": {"eV": -0.22, "percent_on_the_guest": 0}, "lowest_empty_orbital": {"eV": 3.05, "percent_on_the_guest": 0}}, "+2": {"nearest_atoms_Å": {"O": [1.81, 1.82, 1.82, 1.84]}, "largest_move_of_a_host_atom_Å": 0.81, "percent_of_the_trapped_carrier_on_the_guest": 0}, "+1": {"nearest_atoms_Å": {"O": [1.84, 1.84, 1.85, 1.85]}, "largest_move_of_a_host_atom_Å": 0.82, "the_cell's_moment_μB": 0, "highest_filled_orbital": {"eV": 2.04, "percent_on_the_guest": 4}, "lowest_empty_orbital": {"eV": 2.99, "percent_on_the_guest": 0}}}}, "HSE06": {"moments_and_shares": "Hirshfeld's and Voronoi's, in our DFT code", "by_charge": {"+3": {"nearest_atoms_Å": {"O": [1.81, 1.82, 1.83, 1.83]}, "largest_move_of_a_host_atom_Å": 0.82, "the_cell's_moment_μB": 0, "highest_filled_orbital": {"eV": -0.24, "percent_on_the_guest": 1}, "lowest_empty_orbital": {"eV": 4.02, "percent_on_the_guest": 0}}, "+2": {"nearest_atoms_Å": {"O": [1.8, 1.81, 1.82, 1.84]}, "largest_move_of_a_host_atom_Å": 0.82, "the_cell's_moment_μB": 1, "moment_on_the_guest_μB": 0.0, "highest_filled_orbital": {"eV": 2.46, "percent_on_the_guest": 0}, "lowest_empty_orbital": {"eV": 4.08, "percent_on_the_guest": 0}}, "+1": {"nearest_atoms_Å": {"O": [1.84, 1.85, 1.85, 1.85]}, "largest_move_of_a_host_atom_Å": 0.86, "the_cell's_moment_μB": 0, "highest_filled_orbital": {"eV": 2.2, "percent_on_the_guest": 10}, "lowest_empty_orbital": {"eV": 3.92, "percent_on_the_guest": 0}}}}, "DD-RSH-CAM": {"moments_and_shares": "Hirshfeld's and Voronoi's, in our DFT code", "by_charge": {"+3": {"nearest_atoms_Å": {"O": [1.8, 1.81, 1.82, 1.82]}, "largest_move_of_a_host_atom_Å": 0.84, "the_cell's_moment_μB": 0, "highest_filled_orbital": {"eV": -0.21, "percent_on_the_guest": 1}, "lowest_empty_orbital": {"eV": 4.69, "percent_on_the_guest": 0}}, "+2": {"nearest_atoms_Å": {"O": [1.79, 1.8, 1.81, 1.83]}, "largest_move_of_a_host_atom_Å": 0.84, "the_cell's_moment_μB": 1, "moment_on_the_guest_μB": 0.0, "highest_filled_orbital": {"eV": 1.58, "percent_on_the_guest": 0}, "lowest_empty_orbital": {"eV": 4.75, "percent_on_the_guest": 1}}, "+1": {"nearest_atoms_Å": {"O": [1.83, 1.83, 1.83, 1.84]}, "largest_move_of_a_host_atom_Å": 0.9, "the_cell's_moment_μB": 0, "highest_filled_orbital": {"eV": 2.36, "percent_on_the_guest": 10}, "lowest_empty_orbital": {"eV": 4.58, "percent_on_the_guest": 0}}}}}, "structure": {"host": {"relaxed_in": "r²SCAN", "relaxed_by": "our DFT code", "cell": {"a": 5.734, "c": 14.243}, "sites": [["Pb", "3a", 0, 0, 0], ["Pb", "3a", 0, 0, 0.4975], ["Zr", "3a", 0, 0, 0.7297], ["Ti", "3a", 0, 0, 0.2297], ["O", "9b", 0.1667, 0.8333, 0.2936], ["O", "9b", 0.1768, 0.8232, 0.7988]], "starting_structure": "a calculated one from the Materials Project"}, "defect_in_r²SCAN": {"supercell_vectors_Å": [[5.734, -6.621, -4.748], [-2.867, 8.276, -4.748], [5.734, 6.621, 4.748]], "the_16_nearest_atoms_from_the_guest_by_charge_Å": {"+3": [["O", 0.02, -1.49, -1.04], ["O", -1.27, 0.79, -1.03], ["O", 1.27, -0.77, 1.07], ["O", -0.01, 1.5, 1.05], ["Pb", 2.03, 1.2, -1.22], ["Pb", -1.72, -0.95, 1.85], ["Zr", -1.5, -0.81, -2.34], ["Ti", 1.56, -2.5, 0.16], ["Ti", -1.42, 2.59, 0.17], ["Zr", 1.48, 0.85, 2.52], ["O", 2.83, -1.69, -1.16], ["O", -2.85, 1.71, 1.16], ["O", -0.06, 3.34, -1.16], ["O", 0.07, -3.35, 1.16], ["O", 2.95, 1.68, 1.15], ["O", 0.02, -0.01, -3.61]], "+2": [["O", 1.25, -0.72, 1.08], ["O", -1.28, 0.77, -1.03], ["O", 0.04, -1.49, -1.04], ["O", -0.02, 1.52, 1.04], ["Pb", 2.05, 1.18, -1.24], ["Pb", -1.7, -0.98, 1.85], ["Zr", -1.48, -0.82, -2.35], ["Ti", -1.42, 2.57, 0.13], ["Ti", 1.55, -2.51, 0.13], ["Zr", 1.47, 0.84, 2.51], ["O", -2.86, 1.7, 1.13], ["O", -0.07, 3.32, -1.19], ["O", 2.88, -1.69, -1.23], ["O", 2.95, 1.67, 1.13], ["O", 0.0, -3.38, 1.18], ["O", -2.93, -1.75, -1.22]], "+1": [["O", 0.19, -1.35, -1.23], ["O", -1.08, 0.82, -1.25], ["O", 0.25, 1.6, 0.91], ["O", 1.48, -0.6, 0.94], ["Pb", -1.73, -1.0, 1.68], ["Ti", -1.19, -0.7, -2.55], ["Pb", 2.11, 1.21, -1.63], ["Zr", -1.14, 2.72, -0.11], ["Zr", 1.81, -2.34, -0.11], ["Ti", 1.76, 0.97, 2.26], ["O", -2.64, -1.56, -1.5], ["O", 0.27, 0.22, 3.4], ["O", -2.75, 1.85, 1.05], ["O", 0.25, -3.36, 1.03], ["O", 3.07, 1.75, 1.03], ["O", 3.18, -1.55, -1.44]]}}}, "notes": {"on all the methods": ["Charges from +3 to +1 were calculated, in a supercell of 60 atoms whose images lie 10.0 Å apart. There, at one mean-value k-point, away from Γ, VASP relaxed 54 defect structures with PBEsol, and then, with r²SCAN, the best at each charge that the defect held. A relaxation stops, often at its first step in the second functional, once it is predicted to gain under 4 meV more in the first or 8 meV in the second (16 after its first step), and that gain is counted. One that runs out of steps may have up to 50 meV left. The size correction (after Kumagai and Oba) uses a static permittivity of 30 to 177 by axis. Of the structures in PBEsol, 24 began from random places, at charges of +3 and +1, and five of these came to no usable end. Where PBEsol left other forms near the best there, the lowest few were relaxed in r²SCAN too. Last, two in PBEsol began from the best structure of a nearby charge. That stage, with its finds carried to nearby charges, lowered the first supercell's own state by 0.96 eV at +1. Since the first supercell's size can decide between close structures, one more of them, at a charge of +3, was relaxed in r²SCAN in a larger one too. No clearly lower state came of that.", "At a charge of +1 at least one starting structure didn't settle, or moved atoms too far out for this cell, and is left out.", "Only its likeliest places and some random ones were calculated, so a lower one may have been missed.", "A guest that takes a host atom's site, and leaves that atom between the others, can count as this defect too, but the search often misses such forms. The values aren't compared with those of the two as separate defects, which may cost less.", "Only the nearest neighbours are listed, so longer bonds may be left out.", "Every value leaves out spin–orbit coupling, which in r²SCAN narrows the host's gap by 0.03 eV (1%).", "The host was relaxed with its symmetry kept. On a coarser k-mesh that both codes took, VASP's gap with the supercell's PAW files differs from our DFT code's in HSE06 by −0.056 eV (−1.4%), and in DD-RSH-CAM by +0.013 eV (+0.3%). The conduction-band bottom is set by our DFT code's gap, so depths below it from VASP's cells would change by as much against VASP's own.", "DD-RSH-CAM's share of exact exchange comes from the electronic permittivity in r²SCAN, and wasn't made self-consistent. Fitted to the screening in the random-phase approximation on r²SCAN's bands, its inverse range is 1.40 Å⁻¹.", "The search can still miss a lower structure. In 91 settled defects of a random sample, twelve further random starting structures at each charge that they held lowered the least energy at some Fermi level by over 0.1 eV in 11, in r²SCAN's first supercell. The median of those falls was 0.4 eV (17% of the gap), and the largest 1.9 eV. Counting unstable charges too, 27 of 424 states fell by over 0.1 eV. This record's values include no such further random structures.", "To scale any error here, 0.1 eV is 2.6% of this crystal's gap in HSE06. The tests and other runs of ours that the methods' notes cite mostly used earlier builds of the programs."], "on r²SCAN": ["Aligned by the mean electrostatic potential, HSE06's valence-band top lies 0.43 eV below r²SCAN's, and its conduction-band bottom 0.46 eV above r²SCAN's, whose gap is 2.99 eV with the supercell's settings. Unless it is said below, a deep level stays put while those edges move, so its depth changes by that edge's shift.", "With r²SCAN, VASP also relaxed the states that are stable or nearly so in a larger supercell, of 130 atoms whose images lie 12.8 Å apart, and corrected them likewise. That changed their energies by +0.13 eV at +3, −0.08 eV at +2, −0.02 eV at +2 with the electron trapped and +0.30 eV at +1. The results include those changes, while the structures and the relaxation that follows a capture are the first cell's. Any other charge takes the change of the nearest one that was repeated without a trapped carrier. Counting from the valence-band top, the first cell alone gave (+3/+1) at 3.25 eV; (+1/0) not settled. A still larger cell might move (+3/+2), (+2/+1) and the formation energy by up to as much again, either way.", "At the level (+3/+2) the electron is localised on a single Ti (one with 6 O neighbours). Its energy is taken from the orbital that it fills, in the distorted cell with that orbital empty, since r²SCAN would spread it out, and moves with the conduction-band bottom from r²SCAN to HSE06. The level (+1/0) isn't settled: at a charge of 0, its electron might trap itself in so polar a crystal, and no distortion that would trap it was calculated. It isn't known whether the defect can turn negative.", "At a charge of +3, it has 4 O at 1.82 Å, and one Pb atom has moved 0.8 Å away from it. At a charge of +1, it has 4 O at 1.85 Å, and 2 Pb atoms have moved 0.7 to 0.8 Å away from it. At a charge of +2 the defect has the localised electron. 83% of its orbital is on one Ti. The Ti's 6 bonds to O, of 1.84 to 2.19 Å, change by between −0.02 and +0.09 Å.", "These energies put the crystal 31 meV per atom above its competing phases of other formulas, so it is taken as level with them, which narrows the chemical potentials' range or fixes them. From its element at 0 K, whatever else that would form, it costs 4.53 eV less.", "At a charge of +2 the defect can capture a hole from the valence-band top, which frees 3.32 eV. The atoms then move, by 2.2 amu^½ Å in mass-weighted distance, and give 0.78 eV to phonons, so the emission peaks at 2.53 eV. Of that relaxation, 0.36 eV is the correction for the cell's size, mostly for the ions' polarisation beyond it. The motion and its forces are only those within the cell. By the forces that set off that motion, the phonons' mean energy is 83 meV, and so the Huang–Rhys factor is 9.5. That makes the band 0.60 eV wide at half its height in the cold, and 0.62 eV at 300 K. The two states' parabolas cross 2.0 eV up, which is the classical barrier to capture without light. Any error in HSE06's gap passes into these energies. Stiff modes rule the phonons' mean energy, so the Huang–Rhys factor is a lower bound. In our tests of an earlier version of this method in GaN, emission peaks were 0.15 to 0.9 eV too low, or 4 to 26% of its gap.", "These further numbers aren't settled. With a calculated band mass of 2.4 free-electron masses, a hydrogen-like model would bind the electron at a charge of 0 by under 0.01 eV.", "By this method an electron also traps itself in the perfect crystal, by 0.39 eV, so no more than the rest of its depth binds it to the defect.", "These numbers aren't settled, and are only for information. With the Fermi level at the valence-band top, the formation energy came out at 6.86 eV or less at a charge of 0. A bound isn't a run's energy, but that of the next charge with a weakly bound carrier added.", "O₂ is taken as no richer than at 1000 K and 1 bar, and all else is at 0 K. With the Fermi level less than 1.23 eV above the valence-band top its energy is below zero, so it would form until it had pushed the Fermi level back.", "The charge +2 is stable by only 0.02 eV, which is within this method's error, so it may not be stable at all. In such a compound of Pb and Ti, HSE06's gap may be too wide as well as too narrow, and the levels' depths err with it. The edges' error also passes into the formation energies of charged states, and of those with a shallow or localised carrier.", "The chemical potentials rest on energies at 0 K in r²SCAN, by our DFT code, of the elements, the host and any competing phases, each relaxed within its symmetry and searched for lower magnetic states in small cells. Those phases were picked from lists of known and predicted crystals by earlier calculations and learned potentials' estimates, so one may have been missed. Unmeasured cells that seem to be only the host with a little of the guest weren't counted.", "Between the charges +3 and +1 this Al's Bader charge changes by only 0.05 e, so the carriers that make that difference probably lie mostly on the host's atoms."], "on HSE06": ["Our DFT code then relaxed the perfect cell and four of the defect's structures in HSE06, on the same lattice. The perfect cell's atoms moved by up to 0.04 Å, which gained 0.07 eV, and the defect's structures were given the same moves beforehand. The valence-band top and the gap of 3.92 eV are HSE06's by our DFT code for the crystal's own cell, whose atoms were relaxed likewise, but on a k-mesh and with its symmetry kept. That widened the gap by 0.04 eV.", "At each structure's end our DFT code searched for a lower electronic state, with the net spin free. The atoms were held in that search, so it can miss a state that is lower only once they have moved. For the states that count it found none more than 0.03 eV lower.", "With r²SCAN, VASP also relaxed the states that are stable or nearly so in a larger supercell, of 130 atoms whose images lie 12.8 Å apart, and corrected them likewise. That changed their energies by +0.13 eV at +3, −0.02 eV at +2 and +0.30 eV at +1. HSE06 wasn't run in that cell, and its energies at those charges are given the same changes. A still larger cell might move a level by up to as much again, either way. Any other charge takes the change of the nearest one that was repeated without a trapped carrier. Where its own electron is spread and not trapped, that state takes the change of the one without it.", "As the Fermi level rises through the gap, the defect's charge goes from +3 to +2, then +1, then 0. (+3/+2) lies 3.15 eV above the valence-band top and 0.77 eV below the conduction-band bottom. (+2/+1) lies 3.71 eV above the valence-band top and 0.21 eV below the conduction-band bottom. (+1/0) isn't settled: at a charge of 0, its electron might trap itself in so polar a crystal, and no distortion that would trap it was calculated. It isn't known whether the defect can turn negative.", "Counting from the valence-band top, the study from r²SCAN's energies, in HSE06's gap of 3.88 eV on r²SCAN's structure, has (+3/+2) at 3.32 eV; (+2/+1) at 3.36 eV; (+1/0) not settled. That study's energy at a charge of +2 isn't plain r²SCAN's, whose self-interaction tends to spread a carrier. The trapped electron's energy is taken from its orbital, as calculated in the same structure without that carrier.", "At a charge of +3, it has 4 O at 1.82 Å, and one Pb atom has moved 0.8 Å away from it. At a charge of +2, with one unpaired electron and 82% of the atoms' spin on one Ti, it has 4 O at 1.80 to 1.84 Å, and one Pb atom has moved 0.8 Å away from it. At a charge of +1, it has 4 O at 1.85 Å, and 2 Pb atoms have moved 0.7 to 0.9 Å away from it.", "The defect's own relaxation in HSE06 gained 0.05 eV at +3, 0.06 eV at +2 and 0.05 eV at +1. With self-interaction taken out, the study in r²SCAN traps an electron 0.56 eV from the conduction-band bottom, at a charge of +2. Methods can differ by half an eV or more on such a carrier, even on one structure.", "At a charge of +2 the defect can capture a hole from the valence-band top, which frees 3.15 eV. The atoms then move, by 2.7 amu^½ Å in mass-weighted distance, and give 0.95 eV to phonons, so the emission peaks at 2.20 eV. Of that relaxation, 0.36 eV is the correction for the cell's size, mostly for the ions' polarisation beyond it. The motion and its forces are only those within the cell. By the forces that set off that motion, the phonons' mean energy is 81 meV, and so the Huang–Rhys factor is 12. That makes the band 0.65 eV wide at half its height in the cold, and 0.68 eV at 300 K. The two states' parabolas cross 1.3 eV up, which is the classical barrier to capture without light. Any error in HSE06's gap passes into these energies. Stiff modes rule the phonons' mean energy, so the Huang–Rhys factor is a lower bound. This hybrid's light, as it's calculated here, wasn't checked against measurement.", "In such a compound of Pb and Ti, HSE06's gap may be too wide as well as too narrow, and the levels' depths err with it."], "on DD-RSH-CAM": ["Our DFT code then relaxed the perfect cell and four of the defect's structures in DD-RSH-CAM, on the same lattice. The perfect cell's atoms moved by up to 0.06 Å, which gained 0.17 eV, and the defect's structures were given the same moves beforehand. The valence-band top and the gap of 4.42 eV are DD-RSH-CAM's by our DFT code for the crystal's own cell, whose atoms were relaxed likewise, but on a k-mesh and with its symmetry kept. That widened the gap by 0.05 eV. DD-RSH-CAM's share of exact exchange falls from 100% at short range to 16% at long range, which is the inverse of the crystal's electronic permittivity, and is half way between at 0.3 Å. Where a band edge is made of d levels whose shell isn't full, DD-RSH-CAM's gap can be far too wide: by 1 to 3 eV in the monoxides from MnO to NiO (Liu et al., 2020, J. Phys.: Condens. Matter 32, 015502). In our tests it is 0.7 eV too wide in TiO₂, whose shell is empty, and in LiCoO₂, whose cobalt has no moment, it is 6.5 eV where HSE06 gives 4.2.", "At each structure's end our DFT code searched for a lower electronic state, with the net spin free. The atoms were held in that search, so it can miss a state that is lower only once they have moved. For the states that count it found none more than 0.03 eV lower.", "With r²SCAN, VASP also relaxed the states that are stable or nearly so in a larger supercell, of 130 atoms whose images lie 12.8 Å apart, and corrected them likewise. That changed their energies by +0.13 eV at +3, −0.02 eV at +2 and +0.30 eV at +1. DD-RSH-CAM wasn't run in that cell, and its energies at those charges are given the same changes. A still larger cell might move a level by up to as much again, either way. Any other charge takes the change of the nearest one that was repeated without a trapped carrier. Where its own electron is spread and not trapped, that state takes the change of the one without it.", "As the Fermi level rises through the gap, the defect's charge goes from +3 to +2, then +1, then 0. (+3/+2) lies 3.17 eV above the valence-band top and 1.24 eV below the conduction-band bottom. (+2/+1) lies 4.39 eV above the valence-band top and 0.02 eV below the conduction-band bottom. (+1/0) isn't settled: at a charge of 0, its electron might trap itself in so polar a crystal, and no distortion that would trap it was calculated. It isn't known whether the defect can turn negative.", "Counting from the valence-band top, the study from r²SCAN's energies, in HSE06's gap of 3.9 eV, has (+3/+2) at 3.32 eV; (+2/+1) at 3.36 eV; (+1/0) not settled. That puts (+3/+2) 0.56 eV and (+2/+1) 0.52 eV below HSE06's conduction-band bottom. That study's energy at a charge of +2 isn't plain r²SCAN's, whose self-interaction tends to spread a carrier. The trapped electron's energy is taken from its orbital, as calculated in the same structure without that carrier.", "At a charge of +3, it has 4 O at 1.81 Å, and one Pb atom has moved 0.8 Å away from it. At a charge of +2, with one unpaired electron and 87% of the atoms' spin on one Ti, it has 4 O at 1.79 to 1.83 Å, and one Pb atom has moved 0.8 Å away from it. At a charge of +1, it has 4 O at 1.83 Å, and 2 Pb atoms have moved 0.7 to 0.9 Å away from it.", "The defect's own relaxation in DD-RSH-CAM gained 0.10 eV at +3, 0.15 eV at +2 and 0.14 eV at +1. With self-interaction taken out, the study in r²SCAN traps an electron 0.56 eV from the conduction-band bottom, at a charge of +2. Methods can differ by half an eV or more on such a carrier, even on one structure.", "At a charge of +2 the defect can capture a hole from the valence-band top, which frees 3.17 eV. The atoms then move, by 3.3 amu^½ Å in mass-weighted distance, and give 1.20 eV to phonons, so the emission peaks at 1.97 eV. Of that relaxation, 0.39 eV is the correction for the cell's size, mostly for the ions' polarisation beyond it. The motion and its forces are only those within the cell. By the forces that set off that motion, the phonons' mean energy is 81 meV, and so the Huang–Rhys factor is 15. That makes the band 0.74 eV wide at half its height in the cold, and 0.77 eV at 300 K. The two states' parabolas cross 0.81 eV up, which is the classical barrier to capture without light. Any error in DD-RSH-CAM's gap passes into these energies. Stiff modes rule the phonons' mean energy, so the Huang–Rhys factor is a lower bound. This hybrid's light, as it's calculated here, wasn't checked against measurement."]}, "run_times": ["HSE06 single point, with a search for lower states, in our DFT code (60 atoms): 20 s on one H200.", "HSE06 relaxation, with a search for lower states, in our DFT code (60 atoms): 18 s on one H200.", "HSE06 band edges of the host in our DFT code (10 atoms): 26 s on 16 vCPUs (AMD EPYC).", "HSE06 relaxation of the host's own cell in our DFT code (10 atoms): 149 s on 8 vCPUs (Intel Xeon).", "HSE06 band edges of the host in our DFT code (10 atoms): 80 s on 8 vCPUs (Intel Xeon).", "HSE06 relaxation, with a search for lower states, in our DFT code, 4 runs (61 atoms): 873 to 1,285 s each on 8 vCPUs (AMD EPYC, Intel Xeon).", "DD-RSH-CAM single point, with a search for lower states, in our DFT code (60 atoms): 26 s on one H200.", "DD-RSH-CAM relaxation, with a search for lower states, in our DFT code (60 atoms): 20 s on one H100.", "DD-RSH-CAM band edges of the host in our DFT code (10 atoms): 46 s on 16 vCPUs (AMD EPYC).", "DD-RSH-CAM relaxation of the host's own cell in our DFT code (10 atoms): 126 s on 8 vCPUs (AMD EPYC).", "DD-RSH-CAM band edges of the host in our DFT code (10 atoms): 94 s on 8 vCPUs (AMD EPYC).", "DD-RSH-CAM relaxation, with a search for lower states, in our DFT code, 4 runs (61 atoms): 981 to 2,562 s each on 8 vCPUs (AMD EPYC, Intel Xeon).", "HSE06 single point, with a search for lower states, in our DFT code (61 atoms): 318 s on 8 vCPUs (Intel Xeon).", "DD-RSH-CAM single point, with a search for lower states, in our DFT code (61 atoms): 193 s on 8 vCPUs (AMD EPYC).", "HSE06 single point of a reference in our DFT code (1 atoms): 11 s on 8 vCPUs (AMD EPYC).", "r²SCAN single point, with a search for lower states, in our DFT code, 4 runs (60 to 61 atoms): 34 to 150 s each on 8 vCPUs (AMD EPYC, Intel Xeon).", "r²SCAN single point of a reference in our DFT code (1 atoms): 3 s on 8 vCPUs (AMD EPYC)."]}